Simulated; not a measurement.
{"material": "CrSi on diamond(110)", "family": "contacts to diamond", "design": {"semiconductor": "diamond", "face": "(110)", "contact": "CrSi", "termination": null}, "method": "Our DFT code. The contact is strained by up to 7% to fit the semiconductor's face, in up to eight orientations. For each, the learned potential PET-MAD searches where the two crystals end and how their outer atoms lie. Cells are ranked by its interface energy plus its energy for straining 1 nm of the contact. The lowest four, of those within 0.4 J/m² of the lowest, are relaxed in r²SCAN with PAW at 480 eV. Each alternates semiconductor and contact, with no vacuum and two interfaces, which are searched separately. Unless the face is polar, its barrier is the mean of the two. The electrostatic potential in the semiconductor's middle places the bulk's HSE06 band edges against r²SCAN's Fermi level, and the result is the mean over the cells. A cell's k-mesh is shifted to leave out the zone's centre and its other high-symmetry points, so that r²SCAN's narrow gap holds the Fermi level back less. VASP supplied the edges' small steps from the k-mesh to the true extrema, and the valence edge's rise by spin–orbit coupling.", "check_against_measurements": {"summary": "This method failed its comparison with measurements on such contacts. Against published hole barriers of 38 contacts on bare or terminated diamond, it was 0.62 eV off (root mean square), and 0.31 eV too high on average. The difference between two contacts or terminations was 0.66 eV off, which ties with the 0.67 eV of predicting none. Compounds and interface energies are unchecked. That comparison came before terminated faces were made to keep their order, and a rerun of most of those cases was no better. The calculated gap is 5.30 eV, against a measured 5.47 (as quoted by Baumann and Nemanich, Journal of Applied Physics 83, 2072, 1998). So these values are this method's, and aren't known to be a real contact's.", "properties": {}}, "no_result": "1 of its 1 cells gave no result, as their electrons didn't reach self-consistency, their distances or energies were impossible, or their runs were lost.", "run_times": ["structure search with the learned potential PET-MAD (101 atoms): 627 s on 16 vCPUs (Intel Xeon).", "r²SCAN relaxation in our DFT code (101 atoms): 3,951 s on 16 vCPUs (AMD EPYC).", "a step, with no result: 1,224 s on 16 vCPUs (AMD EPYC)."]}